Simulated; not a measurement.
{"formula": "VNi6Rh2", "space_group": "C2/m", "property": "electric field gradients and quadrupole couplings", "method": {"name": "r²SCAN", "program": "our DFT code", "known_error": "In our tests on 74 crystals, none a known magnet or with a U, 83 quadrupole couplings lay typically 10% from the measured ones, but small ones can be far off, and in four salts with nearly degenerate d orbitals Fe's Mössbauer splittings were mostly 1.6 to 3 times too large."}, "notes": ["The gradients are for atoms at rest. Vzz is the tensor's principal value of largest size. A coupling is the size of eQVzz/h, for the isotope's tabulated quadrupole moment Q (Stone, IAEA, INDC(NDS)-0833, 2021). A site's number counts its element's sites in the structure's order.", "The gradients are those of the magnetic state, whose order, uneven filling of the orbitals or slight distortion can give a site a gradient or an asymmetry that the structure's symmetry forbids. Where it makes a site's atoms differ, the largest is given. An NQR line leaves out the hyperfine field of that order, which would split it.", "The remaining notes are on the crystal's structure and ground state.", "r²SCAN can give a metal moments that are too large, or that the real one lacks, and can choose the wrong order."], "caution": "Some of these results are doubtful; see the notes after them.", "structure": {"cell": {"a": 10.917, "b": 3.53, "c": 5.695, "beta": 108.83}, "sites": [["V", "2a", 0, 0, 0], ["Ni", "4i", 0.1169, 0, 0.6769], ["Ni", "4i", 0.2254, 0, 0.3322], ["Ni", "4i", 0.3293, 0, 0.9989], ["Rh", "4i", 0.4452, 0, 0.6758]], "relaxed_in": "r²SCAN", "starting_structure": "a calculated one from the Alexandria database"}, "values": {"sites": {"V": {"Vzz_1e21_V_per_m2": 2.09, "asymmetry": 0.16, "Vzz_axis": "at 85° to its shortest bond (to Rh)", "isotope": "51V", "quadrupole_coupling_size_MHz": 2.63, "highest_NQR_line_MHz": 0.562}, "Ni1": {"Vzz_1e21_V_per_m2": -0.59, "asymmetry": 0.28, "isotope": "61Ni", "quadrupole_coupling_size_MHz": 2.29, "highest_NQR_line_MHz": 1.16}, "Ni2": {"Vzz_1e21_V_per_m2": -1.43, "asymmetry": 0.43, "isotope": "61Ni", "quadrupole_coupling_size_MHz": 5.6, "highest_NQR_line_MHz": 2.89}, "Ni3": {"Vzz_1e21_V_per_m2": -1.42, "asymmetry": 0.31, "isotope": "61Ni", "quadrupole_coupling_size_MHz": 5.58, "highest_NQR_line_MHz": 2.83}, "Rh": {"Vzz_1e21_V_per_m2": -4.29, "asymmetry": 0.13}}}, "ground_state": {"method": "r²SCAN", "program": "our DFT code", "energy_above_hull_meV_per_atom": 39, "magnetic_order": "ferrimagnetic"}, "notes_on_the_results": {"notes": ["By Löwdin's projections, V's d orbitals hold 3.87 electrons, and dxy + dx²−y² − (dxz + dyz)/2 − dz² is +0.03, with z along the axis of Vzz. These counts move charge from anions to cations, so they compare only between sites with like neighbours, and to about 0.03 electron. A positive imbalance makes Vzz more positive, but uneven p orbitals, which aren't counted, often outweigh it.", "The gradient at Ni1, Ni2 and Ni3 is less sure than the known error says. In our repeats of gradients over 0.3 × 10²¹ V/m² that passed our other checks, our DFT code's and VASP's sizes differed by over a quarter at 17 of 48 sites of Ni and 12 of 44 of Ir, against 4% of all others.", "At Ni1, Ni2, Ni3 and Rh, a coarser mesh of k-points may change the gradient by up to a quarter, or by 0.04 × 10²¹ V/m² where it is small."]}, "run_times": {"this_property": ["Our DFT code, r²SCAN single point with electric field gradients, 2 runs (9 atoms, spin-polarised): 2.9 min (1,760 k-points) and 5.0 min (4,500 k-points) on 16 vCPUs (AMD EPYC).", "Our DFT code, r²SCAN single point (9 atoms, 972 k-points, spin-polarised): 75 s on 16 vCPUs (AMD EPYC).", "Together these used 2.4 vCPU-hours."]}}